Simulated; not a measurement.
{"formula": "GeTe", "space_group": "R3m", "property": "point defect", "of": {"defect": "Zn on Ge's site"}, "method": {"name": "r²SCAN+rVV10 supercell at one k-point, searched from several starting structures in PBEsol, corrected for its size, and set against HSE06's band edges, with the energies of the states that are stable or nearly so from a larger supercell of 100 atoms", "program": "VASP 6.6.1, with our DFT code for the band edges and the permittivity, and pydefect 0.10.1 for the correction", "known_error": "This sort of defect wasn't checked systematically, but donors' levels deeper than 0.1 eV were 0.4 eV from measured ones on average, and anion vacancies' 0.6 eV; formation energies were 0.5 eV off for Schottky and Frenkel pairs, nearly all in halides, and a like calculation of neutral oxygen vacancies was 0.8 eV off; those tests had no larger supercell. This method failed a later check on impurities in Ge, which was that check's only host with a gap under 1 eV. It missed 7 of 21 measured levels, and we allowed at most a fifth. With each missed one put at a band edge, it was off by 24% of the gap on average, and a guess of mid-gap by 23%. That leaves out 9 more, which it hadn't settled or hadn't been run for."}, "notes": ["Charges from +2 to −2 were calculated, in a supercell of 50 atoms whose images lie 10.8 Å apart. There, at one mean-value k-point, away from Γ, VASP relaxed 27 defect structures with PBEsol, and then, with r²SCAN+rVV10, the best at each charge that the defect held. A relaxation stops, often at its first step in the second functional, once it is predicted to gain under 4 meV more in the first or 8 meV in the second, and that gain is counted. One that runs out of steps may have up to 50 meV left. The size correction (after Kumagai and Oba) uses a static permittivity of 39 to 104 by axis.", "The remaining notes are on the crystal's structure and ground state.", "A real form can lie above another if it is made at high pressure or temperature. DFT can also misrank two forms, as r²SCAN puts rutile above anatase, and hcp Co above bcc.", "Without spin–orbit coupling, a narrow gap in r²SCAN+rVV10 of a compound of Sb, Te, Hg or Tl can be too wide as well as too narrow."], "caution": "Some of these results are doubtful; see the notes after them.", "structure": {"cell": {"a": 4.172, "c": 10.81}, "sites": [["Ge", "3a", 0, 0, 0], ["Te", "3a", 0, 0, 0.4677]], "relaxed_in": "r²SCAN+rVV10", "starting_structure": "a calculated one from the Materials Project"}, "values": {"host_band_gap_eV": 0.73, "stable_charges": [0], "further_charges_may_be_stable": true, "transition_levels": [], "formation_energy_with_fermi_level_at_valence_band_top_eV": {"0": 0.62, "-1": 1.37}, "formation_energy_with_fermi_level_in_mid_gap_eV": 0.62, "growth_for_these_energies": {"favours_the_defect": "most", "chemical_potentials_from_elements_at_0_K_eV": {"Zn": -0.98, "Ge": 0.0}, "in_equilibrium_with": ["solid ZnTe from the Materials Project"]}}, "ground_state": {"method": "r²SCAN+rVV10", "program": "our DFT code", "energy_above_hull_meV_per_atom": 24, "magnetic_order": "none"}, "notes_on_the_results": {"notes": ["Aligned by the mean electrostatic potential, HSE06's valence-band top lies 0.09 eV below r²SCAN+rVV10's, and its conduction-band bottom 0.12 eV above r²SCAN+rVV10's, whose gap is 0.52 eV with the supercell's settings. These values leave out spin–orbit coupling, which narrows the ground state's gap by 0.08 eV. Unless it is said below, a deep level stays put while those edges move, so its depth changes by that edge's shift.", "With r²SCAN+rVV10, VASP also relaxed the states that are stable or nearly so in a larger supercell, of 100 atoms whose images lie 14.0 Å apart, and corrected them likewise. That changed their energies by −0.11 eV at 0 and −0.03 eV at −1. The results include those changes, while the structures and any other state's energy are the first cell's. Counting from the valence-band top, the first cell alone gave no level in the gap. A still larger cell might move the formation energy by up to as much again, either way.", "The defect is neutral at every Fermi level, with no level in the gap. No negative state was found to be stable in the gap (though the crossing (0/−1) lies only 0.02 eV inside the conduction band).", "At a charge of 0, it has 4 Te at 2.64 to 3.40 Å, where Ge had 6 Te at 2.81 to 3.23 Å (of which 2 Te are now 3.54 Å away), and lies 0.5 Å off the site.", "These further numbers aren't settled. A state at a charge of −2 isn't counted, since a carrier is too loosely held for this method to be trusted on its energy. If it is counted, then by r²SCAN+rVV10's own states, at 0, −1 and −2, (0/−2) lies 0.01 eV below the conduction-band bottom. A carrier in a wide orbital is counted from its band edge there, and moves with it from r²SCAN to HSE06. The energy of so spread an electron depends on the cell. At its one k-point, the perfect crystal's lowest empty level lies 0.35 eV above the conduction-band bottom.", "At a charge of −1, where it isn't stable, the last carriers may be the band's own, which only so small a cell holds near the defect. An electron that might trap itself beside it wasn't sought. Only the nearest neighbours are listed, so longer bonds may be left out.", "The functionals r²SCAN+rVV10, HSE06 and DD-RSH-CAM agree that this defect stays neutral, with no donor or acceptor level. Further charges may be stable in r²SCAN+rVV10. These results aren't independent: each hybrid starts from r²SCAN+rVV10's structures and spins and tries no other charge, and r²SCAN+rVV10 takes HSE06's band edges.", "Across a series of dopants on Ge's site in this crystal, r²SCAN+rVV10 and HSE06 agree on the trend of the levels that both give as values. Among 13 dopants, 33 pairs of those levels have the same charges and lie at least 5% of the gap apart in some functional, and both put 33 of these pairs in the same order. That leaves out any level that one of them doesn't settle, on which they may agree less. On whether a dopant can turn positive, negative, both or neither anywhere in the gap, they agree for 17 of the 21 whose stable charges both give. DD-RSH-CAM has too few of those levels to be compared.", "The remaining notes are on the crystal's structure and ground state.", "The crystal lies 24 meV per atom above another structure of this formula, one from Alexandria in space group R-3m, whose strongest bonds, judged by their lengths, form layers."]}, "run_times": {"this_property": ["Our DFT code, r²SCAN single point, 2 runs (2 atoms): 4 s (9×9×9 k-mesh) and 7 s (196 k-points) on 4 vCPUs (Intel Xeon).", "Our DFT code, r²SCAN single point with band energies, 4 runs (2 atoms): from 4 s (432 k-points, bands at 45 k-points) to 12 s (432 k-points, bands at 249 k-points) on 4 vCPUs, summing to 24 s.", "Our DFT code, HSE06 single point with band energies (2 atoms, 7×7×7 k-mesh, bands at 8 k-points): 24 s on 16 vCPUs (AMD EPYC).", "Our DFT code, r²SCAN DFPT Γ-point phonons, permittivity and Born charges with their ground state (2 atoms, 9×9×9 k-mesh, 18×18×18 k-mesh for the density and further k-points of its own for the field's response): 2.0 min on 4 vCPUs (AMD EPYC).", "pydefect, finite-size charge corrections, 27 runs: 1 to 4 s each on 4 vCPUs, summing to 57 s.", "Its runs, timed or not, include those on the perfect crystal, and any on an element, but not those behind its hull of competing phases."]}}